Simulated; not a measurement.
{"formula": "K3Au2", "space_group": "Immm", "property": "Bader charges", "method": {"name": "r²SCAN, with Bader's analysis of the density", "program": "our DFT code", "known_error": "In our tests on over 100 crystals, our DFT code's and VASP's mean charges of an element differed by 0.01 e in the median, and by about 0.3 e at most, in perchlorates, where our DFT code's match a calculation with all the electrons."}, "notes": ["A Bader charge is not an oxidation state: in a salt it's usually smaller, and in an alloy it also counts how the atoms share the space.", "Our own script averages the atoms' charges, and gives any maximum of the density on a bond between two like atoms of a non-metal or metalloid to those atoms.", "Electrons between the atoms, as in an electride, count as an atom's unless the density has a maximum there.", "The values leave out spin–orbit coupling."], "caution": "The crystal's structure or ground state is in some doubt; see the notes after the results.", "structure": {"cell": {"a": 5.041, "b": 7.381, "c": 9.307}, "sites": [["K", "2a", 0, 0, 0], ["K", "4j", 0.5, 0, 0.2946], ["Au", "4h", 0, 0.1904, 0.5]], "relaxed_in": "r²SCAN", "starting_structure": "a calculated one from the Open Quantum Materials Database"}, "values": {"mean_charges_e": {"K": 0.72, "Au": -1.08}, "mean_basin_volumes_Å3": {"K": 24.7, "Au": 49.5}}, "ground_state": {"method": "r²SCAN", "program": "our DFT code", "energy_above_hull_meV_per_atom": 6, "magnetic_order": "none"}, "notes_on_the_results": {"notes": ["The remaining notes are on the crystal's structure and ground state.", "The crystal lies 6 meV per atom above another structure of this formula, one from our own calculations in space group C2/c."]}, "run_times": {"this_property": ["Our DFT code, r²SCAN single point with Bader charges (5 atoms, 600 k-points): 15 s on 4 vCPUs (Intel Xeon)."]}}